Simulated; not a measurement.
{"property": "adsorption energy", "adsorbate": "SiCl4", "adsorbate_name": "silicon tetrachloride", "adsorbate_formula": "Cl4Si", "surface": "bare Ru(0001)", "series": ["Adsorption of the chlorosilanes on bare Ru(0001), changing the number of Cl", "Adsorption of the methylchlorosilanes on bare Ru(0001), changing the number of Cl", "Adsorption of the compounds SiX4 on bare Ru(0001), changing the ligands", "Adsorption of the compounds MCl4 on bare Ru(0001), changing the central atom M", "Adsorption of SiCl4 on the close-packed faces of bare metals, changing the metal", "Adsorption of SiCl4 on the metals, nitrides and oxides that meet in selective deposition, changing the surface", "Adsorption of SiCl4 on Ru(0001), changing how the surface is ended"], "definition": "The energy of the slab with one adsorbate, less those of the relaxed clean slab and the free adsorbate, so that a negative one means binding. It has no zero-point, thermal or spin–orbit term.", "method": "Plane-wave PAW DFT, with a dipole correction and Gaussian smearing of 0.2 eV, extrapolated to none. r²SCAN+rVV10 relaxed the slabs at a cutoff of 570 eV with a shifted 2×2 mesh, and their energies are single points with a shifted 3×3 mesh. rev-vdW-DF2 and vdW-DF2 each relaxed the lowest structure and its references again, with no search of its own (so a looser form may be lower in it) and with the slab scaled to its own lattice, at 510 eV (570 for vdW-DF2). The free adsorbate is in a box, at Γ with 0.01 eV of smearing. The DFT code's cutoffs are the middle of a smooth edge, and its single points have its search for lower electronic states. The slab's runs have no spin.", "slab": "The slab was cut from the bulk crystal, with 4 atomic layers. The lowest 2 are held at the bulk's places. Its cell has 64 Ru, and one adsorbate on one side, which is 0.99 per nm².", "search": "The learned potential PET-MAD with D3 and another learned potential proposed poses from 208 starts and 52 further moves. DFT took a few steps in 11 trials, and went on to relax 4. The search was for the whole molecule, and didn't look for its reactions, whose products may lie much lower. Starts were put in contact, so a barrier may lie between the gas and a structure here.", "known_errors": "Against 16 measured energies of NH₃ and small organic molecules on Cu, Ag, Au and Pt, r²SCAN+rVV10 failed our check. It missed them by 0.22 eV on average (31% of their mean), always binding too strongly, and changes between like cases by 0.22 eV (42%). The other methods' errors in the energies were 11% in rev-vdW-DF2, 34% in vdW-DF2 and 55% in RPBE (4 cases). None of those adsorbates had Cl or Si. Against the RPA on its own structures, on Cu, Ru, Mo and TiN, r²SCAN+rVV10 bound molecules more strongly by 0.42 eV on average (44%, in 38 cases), and atoms and radicals by 0.45 eV (12%, in 17). rev-vdW-DF2 did so by 21% and 13%. In 70 random cases, two searches that were at least as thorough as this one differed by over 0.05 eV in five (by up to 1.2 eV, or about 50%), and in a sixth only one of them found a minimum with the molecule whole. So a lower structure is missed in a few per cent or more. In 25 cases, 1.3 to 2 times the area moved the energy by 0.02 eV on average (1%), and 0.19 at most. On ten metallic faces two more held layers moved CO's and O's energies by 0.06 eV on average (2%), and by 0.13 at most.", "adsorption_energy_eV": {"r²SCAN+rVV10": -0.81, "rev-vdW-DF2": -0.6, "vdW-DF2": -0.4}, "agreement": "The 3 functionals agree on the sign. They span 0.41 eV, or 51% of r²SCAN+rVV10's value.", "lower_product_from_another_start": {"about": "So in r²SCAN+rVV10 the whole adsorbate is at best metastable. The barrier to this wasn't calculated and may be high, and other products may lie lower.", "binding": "It is split into Cl3Si (bonded to the surface's Ru) and Cl (bonded to the surface's Ru). Within the adsorbate 1 Si–Cl bond opened.", "energy_from_the_same_zero_eV": {"r²SCAN+rVV10": -3.33, "rev-vdW-DF2": -3.04, "vdW-DF2": -2.02}}, "log10_of_the_desorption_rate_per_s": {"about": "Only an estimate, which takes the binding energy for the barrier. Its prefactor of 1e16 per second is assumed, and could be off by two or three powers of ten. Each 0.1 eV of error in the energy is about another, and r²SCAN+rVV10 mostly binds too strongly, so the true rate is probably higher, and may lie outside the range. A reaction may come first.", "150 °C": {"r²SCAN+rVV10": 6, "range_over_the_functionals": [6, 11]}, "300 °C": {"r²SCAN+rVV10": 9, "range_over_the_functionals": [9, 12]}}, "in_r²SCAN+rVV10": {"geometry": {"about": "A bond here is a distance within 0.4 Å of the sum of two covalent radii, or 0.3 Å with H.", "binding": "3 of its Cl are each bonded to 1 Ru of the surface.", "bonds_to_the_surface": {"adsorbate Cl (which had bonds to 1 Si) to surface Ru": {"ang": [2.65, 2.65, 2.65], "bond_index_ICOBI": [0.15, 0.15, 0.15]}}, "height_of_its_lowest_Cl_over_the_outermost_Ru_ang": 2.66, "its_most_changed_bonds_free_and_adsorbed_ang": {"Si–Cl": [[2.022, 2.04], [2.022, 2.04], [2.022, 2.039], [2.022, 2.016]]}, "largest_move_in_the_slab_but_for_H_ang": {"Ru": 0.05}, "shortest_distance_to_its_periodic_images_ang": 7.47}, "parts_of_the_energy_eV": {"straining_the_slab": 0.09, "straining_the_adsorbate": 0.01, "joining_the_two_in_those_shapes": -0.91}, "rVV10's_term_within_the_whole_eV": -0.6, "bader_charges_e": {"net_on_the_adsorbate's_atoms": -0.04, "at_its_closest_bonds_before_and_after": {"adsorbate Cl (which had bonds to 1 Si)": [-0.76, -0.76], "surface Ru": [-0.06, 0.0]}}, "dipole_of_the_free_adsorbate_debye": 0.0, "work_function_clean_and_covered_eV": [5.15, 4.04], "d_band_centre_of_the_clean_site_from_the_fermi_level_eV": {"Ru": -1.59}, "vibrations": {"about": "Harmonic and unscaled. The slab is fixed but for atoms bonded to the adsorbate (unless 6.5 or more times as heavy as their partner), so some modes are partly the slab's. The zero-point change is with all of it fixed. The adsorbed list has only modes with over 12% of their kinetic energy on the adsorbate. Modes against the surface are rough, and those under 100 cm⁻¹ aren't listed.", "free_per_cm": [614, 611, 611, 416, 218, 218, 218, 145, 145], "adsorbed_per_cm": [609, 563, 562, 383, 203, 203, 201, 169, 157, 150, 148], "change_of_zero_point_energy_on_adsorption_eV": 0.01}, "structure": {"about": "In Å, from the slab's nearest atom, with z along the outward normal.", "cell_ang": [[10.788, 0.0, 0.0], [-5.394, 9.343, 0.0], [0.0, 0.0, 27.0]], "adsorbate": ["Si -1.38 -0.80 3.33", "Cl -1.38 -2.71 2.63", "Cl 0.28 0.16 2.63", "Cl -3.04 0.16 2.63", "Cl -1.38 -0.80 5.34"], "nearest_atoms_of_the_slab": ["Ru 0.00 0.00 0.00", "Ru -2.76 0.00 0.00", "Ru -1.38 -2.39 0.00", "Ru 2.69 -0.02 -0.05", "Ru -0.02 -4.71 -0.05", "Ru -5.45 -0.02 -0.05", "Ru -2.74 -4.71 -0.05", "Ru -4.09 2.34 -0.05", "Ru 1.33 2.34 -0.05", "Ru 1.35 -2.37 -0.05", "Ru -4.11 -2.38 -0.05", "Ru -1.38 2.35 -0.05"]}}, "as_the_other_functionals_relaxed_it": {"rev-vdW-DF2": {"lattice_longer_by_percent": 0.5, "bond_from_its_Cl_to_Ru_ang": 2.64}, "vdW-DF2": {"lattice_longer_by_percent": 3.6, "binding": "No atom of it is within bonding distance of the surface, and it has no ordinary hydrogen bond.", "distance_from_its_Cl_to_Ru_ang": 3.62}}, "orbital_levels_from_the_vacuum_eV": {"about": "An empty level within 1.2 eV of the vacuum is left out.", "r²SCAN+rVV10": {"free_adsorbate": {"highest_filled": -8.47, "lowest_empty": -1.39}}}, "runs_below": "They are those on the slab with its adsorbate, and any that ran out of memory. The references' had like inputs, and are left out with their warnings. The first steps were stopped after six on purpose, which the DFT code can call a failure.", "run_times": ["relaxations with a learned potential, and not DFT, 2 runs (69 atoms): 1 to 11 s each on one shared H100.", "anneals by molecular dynamics, and relaxations with a learned potential, and not DFT (69 atoms): 38 s on one shared H100.", "search for poses with the learned potential PET-MAD-S 1.6.0 and D3 (69 atoms): 546 s on 16 vCPUs (AMD EPYC).", "r²SCAN+rVV10 first steps from several poses in the DFT code, 4 runs (69 atoms): 106 to 572 s each on 8 vCPUs (AMD EPYC).", "r²SCAN+rVV10 relaxation, 3 runs (69 atoms): 117 to 172 s each on 8 vCPUs (AMD EPYC).", "r²SCAN+rVV10 forces at displaced structures, for vibrations, in the DFT code (69 atoms): 2,215 s on 8 vCPUs (AMD EPYC).", "r²SCAN+rVV10 single point, 2 runs (69 atoms): 230 to 608 s each on 8 vCPUs (AMD EPYC).", "rev-vdW-DF2 relaxation, 2 runs (69 atoms): 80 to 95 s each on 8 vCPUs (AMD EPYC).", "rev-vdW-DF2 single point, 2 runs (69 atoms): 67 s each on 8 vCPUs (AMD EPYC).", "vdW-DF2 relaxation, 2 runs (69 atoms): 138 to 216 s each on 8 vCPUs (AMD EPYC).", "vdW-DF2 single point, 2 runs (69 atoms): 73 to 95 s each on 8 vCPUs (AMD EPYC)."]}